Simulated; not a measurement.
{"formula": "DyPdGa", "space_group": "Pnma", "property": "optical response and colour of a metal", "method": {"name": "r²SCAN", "program": "our DFT code", "known_error": "In our tests on 21 metals, its reflectance near 633 nm missed the measured one by 4 percentage points in the median, but by 19 to 28 in copper, TiN and AuAl₂, and in an earlier test by 38 in VN."}, "notes": ["The spectrum is that of independent particles, without local fields or spin–orbit coupling. The free electrons' damping isn't calculated, but taken as 0.1 eV. The transitions between bands are smeared by 0.1 eV, and their lifetimes, which would smooth peaks and dips, are left out.", "A reflectance is a flat surface's at normal incidence, and the colour is that of its mirror reflection in daylight. They and ε are means over polarisations. The film is free-standing and has that mean ε, and the sunlight is AM1.5G. The sphere is far smaller than the wavelength, and a value for a range is a mean over photon energy.", "The 4f electrons of Dy are held in the core, so every transition from or to them is missing.", "The lowest plasmon is taken as the first energy at which ε₁ rises through zero with an ε₂ under 2, or under 5 if that zero is sharp. The strongest peak of energy loss can lie far higher. Over 8 eV ε₁ often grazes zero, so the plasmon can be many eV wide, and another zero could have counted. Its energy hasn't been tested against measurement.", "The remaining notes are on the crystal's structure and ground state.", "Dy is calculated as trivalent, with its 4f electrons held in the core, so their moment and levels are left out. Its PAW file is pslibrary's, regenerated with an added f projector that was set by agreement with VASP."], "caution": "The crystal's structure or ground state is in some doubt; see the notes after the results.", "structure": {"cell": {"a": 6.928, "b": 4.45, "c": 7.547}, "sites": [["Dy", "4c", 0.0174, 0.25, 0.2002], ["Pd", "4c", 0.2853, 0.25, 0.9065], ["Ga", "4c", 0.1793, 0.25, 0.5781]], "relaxed_in": "r²SCAN", "starting_structure": "a calculated one from the Materials Project"}, "values": {"unscreened_plasma_energy_of_free_electrons_eV": 3.86, "least_unscreened_plasma_energy_over_polarisations_eV": 3.14, "polarisation_of_plasmon_and_onset": "along b", "lowest_plasmon_eV": 13.57, "interband_onset_eV": null, "reflectance_percent": {"450 nm": 42, "550 nm": 52, "633 nm": 61, "650 nm": 62}, "permittivity_at_633_nm": {"ε1": -6.3, "ε2": 13}, "interband_ε2": {"0.5 eV": 76, "0.75 eV": 62, "1 eV": 39, "1.25 eV": 30, "1.5 eV": 20, "2 eV": 13, "3 eV": 9.1, "5 eV": 8.3}, "plasmonic_quality_−ε1/ε2_at_633_nm": 0.47, "colour_CIELAB": {"L*": 78, "a*": 4, "b*": 11, "C*": 12}, "sunlight_absorbed_by_an_opaque_piece_percent": 39, "daylight_through_a_10_nm_film_percent": 36, "width_of_hyperbolic_range_eV": 0.0, "absorption_of_a_small_sphere_in_water_um2_per_um3": {"400 to 700 nm": 24, "700 to 1350 nm": 5.2}, "mean_interband_ε2_from_800_to_2500_nm": 43}, "ground_state": {"method": "r²SCAN", "program": "our DFT code", "energy_above_hull_meV_per_atom": 0, "magnetic_order_without_4f_moments": "none"}, "notes_on_the_results": {"notes": ["The free electrons' plasma energy is 3.86 eV (4.2 along a, 4.2 along b and 3.1 along c). The plasmon is given for light polarised along b, where the crystal conducts best. That polarisation's ε₁ first rises through zero at 2.49 eV, but with an ε₂ of 5.9 that is too damped to count as a plasmon. The lowest zero that is sharp, or has little loss, is the plasmon at 13.57 eV.", "For light polarised along b, the ε₂ of the transitions between bands is already over 1 at 0.3 eV, the lowest energy that is looked at, so no onset is given. A clear window, in which it stays under 1 just above the plasmon, is looked for only where the plasmon lies under 5 eV.", "At 633 nm, depending on the polarisation, it reflects 63% along a, 65% along b and 55% along c, a contrast of 9 points by the unrounded values.", "The absorption of a small sphere of it in water has no strong, clear peak between 0.5 and 5 eV, but rises to 59 μm² per μm³ by 5 eV. The sphere's plasmon needs ε₁ near −3.5 and a small ε₂.", "From 2.49 eV to 4.67 eV, ε₁ is negative for one polarisation and positive for another, and that is the widest of several such stretches. But to count as hyperbolic it has to be larger in size than ε₂ in both, and no such range is 0.05 eV wide. Within that stretch it comes nearest at 2.73 eV, where ε is −0.77 + 8.5i along a, 2.1 + 6.8i along b and −3.8 + 12i along c.", "The remaining notes are on the crystal's structure and ground state.", "Learned potentials relaxed some other structures of this formula and put them higher, and DFT didn't calculate them, so one may still be lower."]}, "run_times": {"this_property": ["Our DFT code, r²SCAN single point with independent-particle optics (12 atoms, 240 k-points, 108 empty bands): 87 min on 4 vCPUs (AMD EPYC)."]}}